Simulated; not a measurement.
{"formula": "Ni(NH3)2C2O4", "space_group": "C2/c", "property": "electric field gradients and quadrupole couplings", "method": {"name": "r²SCAN+U+rVV10 (U = 2.4 eV on Ni)", "program": "our DFT code", "known_error": "In our tests on 74 crystals, none a known magnet or with a U, 83 quadrupole couplings lay typically 10% from the measured ones, but small ones can be far off, and in four salts with nearly degenerate d orbitals Fe's Mössbauer splittings were mostly 1.6 to 3 times too large."}, "notes": ["The gradients are for atoms at rest. Vzz is the tensor's principal value of largest size. A coupling is the size of eQVzz/h, for the isotope's tabulated quadrupole moment Q (Stone, IAEA, INDC(NDS)-0833, 2021). A site's number counts its element's sites in the structure's order.", "The gradient at Ni is less sure than the known error says. In our repeats of gradients over 0.3 × 10²¹ V/m² that passed our other checks, our DFT code's and VASP's sizes differed by over a quarter at 17 of 48 sites of Ni and 12 of 44 of Ir, against 4% of all others.", "The gradients are those of the magnetic state, whose order, uneven filling of the orbitals or slight distortion can give a site a gradient or an asymmetry that the structure's symmetry forbids. Where it makes a site's atoms differ, the largest is given. An NQR line leaves out the hyperfine field of that order, which would split it.", "Our tests had no ²H, and no ¹⁴N in a molecule. Where water or a CH₃, NH₃ or NH₄ group turns, a measured coupling is an average, and can be far smaller.", "The remaining notes are on the crystal's structure and ground state.", "In our tests on oxides of divalent Mn or Ni, the gap in r²SCAN with a U was mostly too narrow, by up to 1.8 eV.", "r²SCAN+U+rVV10 can choose the wrong magnetic order, or give one to a crystal that really has none."], "caution": "The crystal's structure or ground state is in some doubt; see the notes after the results.", "structure": {"cell": {"a": 13.055, "b": 6.725, "c": 8.651, "beta": 128.77}, "sites": [["Ni", "4e", 0, 0.2431, 0.25], ["C", "8f", 0.0589, 0.0587, 0.5893], ["O", "8f", 0.0932, 0.2128, 0.549], ["O", "8f", 0.1116, -0.0068, 0.7592], ["N", "8f", 0.1409, 0.441, 0.3093], ["H", "8f", 0.1126, 0.4422, 0.7151], ["H", "8f", 0.1941, 0.5013, 0.9487], ["H", "8f", 0.2084, 0.3636, 0.31]], "relaxed_in": "r²SCAN+U+rVV10 (U = 2.4 eV on Ni)", "starting_structure": "a measured one from the Crystallography Open Database"}, "values": {"sites": {"Ni": {"Vzz_1e21_V_per_m2": 2.79, "asymmetry": 0.18, "isotope": "61Ni", "quadrupole_coupling_size_MHz": 10.9, "highest_NQR_line_MHz": 5.49}, "C": {"Vzz_1e21_V_per_m2": 3.64, "asymmetry": 0.27}, "O1": {"Vzz_1e21_V_per_m2": -11.0, "asymmetry": 0.67, "isotope": "17O", "quadrupole_coupling_size_MHz": 6.82, "highest_NQR_line_MHz": 1.91}, "O2": {"Vzz_1e21_V_per_m2": -11.4, "asymmetry": 0.53, "isotope": "17O", "quadrupole_coupling_size_MHz": 7.07, "highest_NQR_line_MHz": 2.02}, "N": {"Vzz_1e21_V_per_m2": -5.47, "asymmetry": 0.08, "Vzz_axis": "at 66° to the line to its nearest atom, an H", "isotope": "14N", "quadrupole_coupling_size_MHz": 2.7, "highest_NQR_line_MHz": 2.08}, "H1": {"Vzz_1e21_V_per_m2": 3.33, "asymmetry": 0.09, "isotope": "2H", "quadrupole_coupling_size_MHz": 0.23, "highest_NQR_line_MHz": 0.178}, "H2": {"Vzz_1e21_V_per_m2": 3.45, "asymmetry": 0.08, "isotope": "2H", "quadrupole_coupling_size_MHz": 0.238, "highest_NQR_line_MHz": 0.183}, "H3": {"Vzz_1e21_V_per_m2": 3.41, "asymmetry": 0.08, "isotope": "2H", "quadrupole_coupling_size_MHz": 0.236, "highest_NQR_line_MHz": 0.181}}}, "ground_state": {"method": "r²SCAN+U+rVV10", "program": "our DFT code", "energy_above_hull_meV_per_atom": 37, "magnetic_order": "antiferromagnetic"}, "notes_on_the_results": {"notes": ["Among the atoms of N, Vzz lies along 2 different directions.", "By Löwdin's projections, N's p orbital along the axis of Vzz holds 1.71 electrons, and the two across it 1.35 each on average. These counts move charge from anions to cations, so they compare only between sites with like neighbours, and to about 0.03 electron. In our tests such counts followed large changes of a gradient, but not always those of about 10%.", "The remaining notes are on the crystal's structure and ground state.", "The lowest calculated mixture of competing phases rests on the fitted energy of Ni, with which that metal's compounds are usually off by 0.1 eV for each of its atoms, and seldom by over 0.3. Alloys and other metal-rich compounds of Ni are left out in r²SCAN+U+rVV10, and one of them might lower the mixture."]}, "run_times": {"this_property": ["Our DFT code, r²SCAN+U+rVV10 single point with electric field gradients (30 atoms, 144 k-points, spin-polarised): 73 s on 16 vCPUs (AMD EPYC).", "Our DFT code, r²SCAN+U+rVV10 single point (30 atoms, 144 k-points, spin-polarised): 78 s on 16 vCPUs (AMD EPYC).", "Together these used 40 vCPU-minutes."]}}